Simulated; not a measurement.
{"formula": "C10H6F4I2N2S", "space_group": "P-1", "property": "spin–orbit splittings at the band edges", "method": {"name": "r²SCAN with spin–orbit coupling", "program": "dft", "known_error": "In our tests on 11 semiconductors with no atom heavier than tellurium, r²SCAN's split-off energies were typically 5% under the measured ones (in Carrier and Wei, arXiv:cond-mat/0403409), while its gaps are usually too narrow, and its spin splittings have had only one test against measurement (Sakano et al., arXiv:1205.3005)."}, "notes": ["The bands, and so the gap, were made self-consistent with spin–orbit coupling, with no atom moved.", "The crystal has an inversion, which with time reversal keeps every level twofold, so no band's spins are split.", "The remaining notes are on the crystal's structure and ground state.", "In a crystal of molecules, the gap in r²SCAN+rVV10 was typically 35 to 45% narrower than by G₀W₀ in our tests."], "structure": {"cell": {"a": 7.373, "b": 7.979, "c": 11.356, "alpha": 83.49, "beta": 83.29, "gamma": 84.8}, "sites": [["C", "2i", 0.0332, 0.2977, 0.2971], ["C", "2i", 0.0685, 0.2627, 0.5064], ["C", "2i", 0.0948, 0.8151, 0.4742], ["C", "2i", 0.1334, 0.3204, 0.3895], ["C", "2i", 0.1301, 0.7797, 0.6819], ["C", "2i", 0.1493, 0.7835, 0.0473], ["C", "2i", 0.1845, 0.9216, 0.0974], ["C", "2i", 0.1958, 0.8358, 0.5664], ["C", "2i", 0.4435, 0.7521, 0.0832], ["C", "2i", 0.4601, 0.0205, 0.1727], ["H", "2i", 0.0247, 0.7486, 0.0191], ["H", "2i", 0.0971, 1.0307, 0.1211], ["H", "2i", 0.3278, 0.568, 0.0027], ["H", "2i", 0.3964, 0.1472, 0.1518], ["H", "2i", 0.3968, 0.9864, 0.8642], ["H", "2i", 0.4527, 0.9894, 0.2691], ["N", "2i", 0.3097, 0.6814, 0.0389], ["N", "2i", 0.3661, 0.9017, 0.1188], ["S", "2i", 0.3368, 0.3287, 0.9085], ["I", "2i", 0.1991, 0.2868, 0.6592], ["I", "2i", 0.3709, 0.4483, 0.3448], ["F", "2i", 0.0882, 0.3519, 0.1837], ["F", "2i", 0.1608, 0.8767, 0.3647], ["F", "2i", 0.2229, 0.7982, 0.7728], ["F", "2i", 0.352, 0.9101, 0.5435]], "relaxed_in": "r²SCAN+rVV10", "starting_structure": "a measured one from the Crystallography Open Database"}, "values": {"r²SCAN_gap_without_the_coupling_eV": 2.44, "r²SCAN_gap_with_the_coupling_eV": 2.45, "valence_top_at": "Γ", "conduction_bottom_at": "Γ", "valence_spin_splitting_meV": 0, "valence_spin_splitting_coefficient_α_eV_Å": 0, "conduction_spin_splitting_meV": 0, "conduction_spin_splitting_coefficient_α_eV_Å": 0}, "ground_state": {"method": "r²SCAN+rVV10", "program": "dft", "energy_above_hull_meV_per_atom": 338, "magnetic_order": "none"}, "notes_on_the_results": {"notes": ["Without the coupling, neither edge is a threefold level that lies clear of the other bands, so no split-off energy is given.", "The remaining notes are on the crystal's structure and ground state.", "Its volume ends 7% smaller than in the measured structure from which it began. The calculation leaves out thermal and zero-point expansion."]}, "run_times": {"this_property": ["r²SCAN single point, 2 runs (50 atoms): 5 s (18 k-points) and 14 s (72 k-points) on 16 vCPUs (AMD EPYC).", "r²SCAN single point with band energies, 2 runs (50 atoms, 18 k-points): 6 s (bands at 7 k-points) and 43 s (bands at 94 k-points) on 16 vCPUs.", "r²SCAN+SOC single point with band energies (50 atoms, 18 k-points, with a search for the band edges over many further k-points): 45 s on 16 vCPUs (Intel Xeon).", "Together these used 30 vCPU-minutes."]}}